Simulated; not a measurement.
{"formula": "SrGa2(P2O7)2", "space_group": "P-1", "property": "surface energy and band edges", "of": {"face": "(1 1 2)", "termination": "O, with half a plane of O at 0.34 Å and O at 0.86 Å beneath it as cut"}, "method": {"name": "r²SCAN on a slab, with HSE06 for the band edges that are marked so", "program": "dft", "known_error": "In our tests on ten faces, ionisation energies were on average 0.4 eV off in HSE06 and 0.8 in r²SCAN, and up to 1.1 and 1.7 too low (MgO), and seven faces' affinities 0.3 and 0.4 eV off on average, and up to 0.9 and 1.2; the surface energy is untested."}, "notes": ["The band edges are the crystal's own, and leave out the face's states in the gap.", "The cut isn't flat, but goes round some atoms.", "The cut breaks 7.2 Ga–O (1.93 to 2.05 Å) and 7.2 Sr–O (2.47 to 3.02 Å) bonds per nm², for the two new faces together.", "The slab is bare and stoichiometric. A learned potential (PET-OMat) chose its cut and starting positions, from which r²SCAN relaxed it, with its middle held. A reconstruction may have been missed.", "The remaining notes are on the crystal's structure and ground state.", "The gap in r²SCAN is typically 20 to 30% too narrow, by our tests."], "caution": "Some of these results are doubtful; see the notes after them.", "structure": {"cell": {"a": 4.741, "b": 7.08, "c": 7.732, "alpha": 90.03, "beta": 87.32, "gamma": 73.15}, "sites": [["Sr", "1a", 0, 0, 0], ["Ga", "1b", 0, 0, 0.5], ["Ga", "1e", 0.5, 0.5, 0], ["P", "2i", 0.0362, 0.3766, 0.2434], ["P", "2i", 0.384, 0.2342, 0.6961], ["O", "2i", 0.0961, 0.1836, 0.3372], ["O", "2i", 0.117, 0.6453, 0.9235], ["O", "2i", 0.1777, 0.103, 0.7008], ["O", "2i", 0.1912, 0.4525, 0.6455], ["O", "2i", 0.317, 0.4319, 0.2072], ["O", "2i", 0.3748, 0.8154, 0.4429], ["O", "2i", 0.4896, 0.2433, 0.8809]], "relaxed_in": "r²SCAN", "starting_structure": "a guess, made by putting other elements into another crystal's structure, and relaxing or resizing it with learned potentials", "slab": {"atoms": 126, "thickness_A": 17.8, "surface_cell": {"a": 7.29, "b": 11.95, "gamma": 74.2}}}, "values": {"surface_energy_J_per_m2": 0.82, "ionisation_energy_eV": 9.1, "electron_affinity_eV": 3.59, "ionisation_energy_hse06_eV": 10.0, "electron_affinity_hse06_eV": 3.29, "gap_at_face_eV": 3.94, "filled_surface_states_above_valence_top_eV": 1.15, "empty_surface_states_below_conduction_bottom_eV": 0.43, "tensile_surface_stress_averaged_over_directions_N_per_m": 1.7, "outer_atoms_move_out_from_slab_middle_A": {"O": 0.55}}, "ground_state": {"method": "r²SCAN", "program": "dft", "energy_above_hull_meV_per_atom": 0, "magnetic_order": "none"}, "notes_on_the_results": {"notes": ["Relaxing moves O atoms by up to 1.2 Å, so the values are of a face that has rearranged, and may no longer end as it was cut.", "The gap at the face isn't converged with thickness: a thinner slab's is at most 3.27 eV.", "The surface stress isn't converged with thickness: a thinner slab gives 2.0 N/m.", "Another cut of this face gives 0.82 J/m²."]}, "run_times": {"this_property": ["The learned potential PET-OMat, first guess at the structure, which DFT may not use (21 atoms): 15 s on 4 vCPUs (AMD EPYC).", "The learned potential PET-OMat, screening and relaxations of candidate slabs, 4 runs: from 5.7 min (at most 128 atoms, 1 face) to 22 min (at most 128 atoms, 13 faces) on 16 vCPUs (AMD EPYC), summing to 43 min.", "r²SCAN relaxation in a fixed cell, 10 runs (6 k-points, cell with vacuum): from 43 s (84 atoms, 8 steps) to 93 s (126 atoms, 7 steps) on 16 vCPUs (AMD EPYC), summing to 11 min.", "r²SCAN single point, 17 runs: from 8 s (42 atoms, 36 k-points) to 57 s (126 atoms, 9 k-points, cell with vacuum) on 16 vCPUs, summing to 8.8 min.", "r²SCAN single point (21 atoms, 54 k-points): 13 s on 4 vCPUs (AMD EPYC).", "r²SCAN single point with band energies, 5 runs (126 atoms, bands at 17 k-points, cell with vacuum): from 1.7 min to 2.0 min (both of those: 6 k-points) on 16 vCPUs (AMD EPYC), summing to 9.1 min.", "r²SCAN single point with band energies, 2 runs (21 atoms, bands at 1 k-point): 11 s (24 k-points) and 12 s (30 k-points) on 4 vCPUs (AMD EPYC).", "HSE06 single point with band energies (21 atoms, 24 k-points, bands at 1 k-point): 15 s on 16 vCPUs (AMD EPYC).", "HSE06 single point, 4 runs (84 atoms, 4 k-points, cell with vacuum): 97 s to 1.9 min each on 16 vCPUs (AMD EPYC), summing to 7.1 min.", "Together these used 21 vCPU-hours.", "These runs were for 5 cuts of its faces together."]}}